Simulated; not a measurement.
{"formula": "MgAlVS4", "space_group": "Imma", "property": "effective masses", "method": {"name": "r²SCAN without spin–orbit coupling or phonons, as the bare bands' conductivity masses, averaged over each edge's carriers at 300 K", "program": "The DFT code and BoltzTraP2 26.3.1", "known_error": "We have no test on magnets or on bands as narrow as its holes', whose masses depend strongly on the functional, and whose real carriers often hop as small polarons."}, "notes": ["A carrier's mass is the harmonic mean over directions.", "The distance to the next band is the least at one k-point, among the states within 0.1 eV of the edge.", "The moments are held in their order, which a real crystal may have lost at 300 K. Another order, even of nearly the same energy, can halve or double a heavy mass.", "The remaining notes are on the crystal's structure and ground state.", "r²SCAN can choose the wrong magnetic order, or give one to a crystal that really has none."], "caution": "Some of these results are doubtful; see the notes after them.", "structure": {"cell": {"a": 7.127, "b": 7.147, "c": 10.489}, "sites": [["Mg", "4e", 0, 0.25, 0.6221], ["Al", "4a", 0, 0, 0], ["V", "4c", 0.25, 0.25, 0.25], ["S", "8h", 0, 0.0161, 0.2329], ["S", "8i", 0.2269, 0.25, 0.0132]], "relaxed_in": "r²SCAN", "starting_structure": "a calculated one from the Alexandria database"}, "values": {"electron_mass_mₑ": 0.81, "electron_masses_by_direction_mₑ": {"along a": 0.33, "along b": 1.6, "along c": 19}, "electron_density_of_states_mass_mₑ": 1.3, "effective_density_of_conduction_states_at_300_K_per_cm3": 3.9e+19, "distance_to_the_next_conduction_band_of_its_spin_eV": 0.81, "hole_mass_mₑ": 4.3, "hole_masses_by_direction_mₑ": {"along a": 2.4, "along c": 6.0, "along b": 8.6}, "hole_density_of_states_mass_mₑ": 6.5, "effective_density_of_valence_states_at_300_K_per_cm3": 4.2e+20, "distance_to_the_next_valence_band_of_its_spin_eV": 0.0}, "ground_state": {"method": "r²SCAN", "program": "dft", "energy_above_hull_meV_per_atom": 38, "magnetic_order": "antiferromagnetic"}, "notes_on_the_results": {"notes": ["HSE06 puts a band edge in another valley, so the masses may differ from these.", "The gap of these bands, 0.20 eV, is well under HSE06's, 1.69, but HSE06 can overstate the gaps of such compounds, so either may be the nearer.", "The real crystal may be a metal, without these band edges.", "The magnetic cell is twice as large as the crystal's primitive cell. That folds the bands, so the next band can be the same one, brought from another wavevector.", "The remaining notes are on the crystal's structure and ground state.", "In rougher runs, whose k-points may differ, another magnetic order lies only 3.7 meV per V above the one that is given, and has a gap in r²SCAN that is about 0.3 eV wider.", "Calculated moments can open a gap as narrow as this crystal's in one that is really a metal, as r²SCAN's do in TaSe₂, though a real gap may also be wider."]}, "run_times": {"this_property": ["r²SCAN single point with band energies, 6 runs (28 atoms, 192 k-points, spin-polarised): from 38 s (bands at 26 k-points) to 1.9 min (bands at 320 k-points) on 16 vCPUs (AMD EPYC), summing to 7.8 min.", "BoltzTraP2, band interpolation and Boltzmann transport (28 atoms, 10 bands, 640 irreducible k-points): 12 s on 4 vCPUs (AMD EPYC).", "Together these used 2.1 vCPU-hours."]}}